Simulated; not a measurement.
{"formula": "PdSO4", "space_group": "C2/c", "property": "point defect", "of": {"defect": "Pd vacancy"}, "method": {"name": "HSE06 supercell at one k-point, with the atoms held where r²SCAN left them after a search in PBEsol, and corrected for its size", "program": "VASP 6.6.1, with our DFT code for the band gap and the permittivities, and pydefect 0.10.1 for the correction", "known_error": "This sort of defect wasn't checked systematically, but donors' levels deeper than 0.1 eV were 0.3 eV from measured ones on average, and anion vacancies' 0.5 eV; it binds localised holes less deeply than our study in r²SCAN, by up to 2 eV in the widest gaps."}, "notes": ["Charges from +2 to −2 were calculated, in a supercell of 48 atoms whose images lie 9.6 Å apart. There, at one mean-value k-point, away from Γ, VASP relaxed 19 defect structures with PBEsol, and then, with r²SCAN, the best at each charge that the defect held. A relaxation stops, often at its first step in the second functional, once it is predicted to gain under 4 meV more in the first or 8 meV in the second, and that gain is counted. One that runs out of steps may have up to 50 meV left. The size correction (after Kumagai and Oba) uses a static permittivity of 5.1 to 6.4 by axis.", "In such a compound of Pd, HSE06's gap may be too wide as well as too narrow, and the levels' depths err with it.", "The remaining notes are on the crystal's structure and ground state.", "In our tests on compounds of Rh, Ir, Pd, Pt or Au with oxygen or a halogen, the gap in r²SCAN was typically 30 to 50% narrower than HSE06's, which may itself be too wide."], "caution": "Some of these results are doubtful; see the notes after them.", "structure": {"cell": {"a": 7.471, "b": 6.02, "c": 7.691, "beta": 99.67}, "sites": [["Pd", "4c", 0.25, 0.25, 0], ["S", "4e", 0, 0.0779, 0.25], ["O", "8f", 0.0135, 0.2173, 0.0932], ["O", "8f", 0.1682, 0.0577, 0.7856]], "relaxed_in": "r²SCAN", "starting_structure": "a calculated one from the Materials Project"}, "values": {"host_band_gap_eV": 3.15, "stable_charges": [0, -1, -2], "further_charges_may_be_stable": true, "transition_levels": [{"charges": "0/-1", "above_valence_band_eV": null, "below_conduction_band_eV": null}, {"charges": "-1/-2", "above_valence_band_eV": 1.52, "below_conduction_band_eV": 1.63}]}, "ground_state": {"method": "r²SCAN", "program": "our DFT code", "energy_above_hull_meV_per_atom": 9, "magnetic_order": "none"}, "notes_on_the_results": {"notes": ["VASP then ran HSE06 on two of the defect's structures and on the perfect cell, with the atoms held. Those are the states that were stable in r²SCAN or might become so, and the hybrid hasn't tested any other charge. The valence-band top is the perfect cell's highest level, moved by r²SCAN's step from its k-point to the true top, and the gap of 3.2 eV is HSE06's by our DFT code.", "As the Fermi level rises through the gap, the defect's charge goes from 0 to −1, then −2. (0/−1) isn't settled: at a charge of 0, a further hole may well be held like the one before it, but this method can't show by how much. (−1/−2) lies 1.52 eV above the valence-band top and 1.63 eV below the conduction-band bottom. It isn't known whether the defect can turn positive.", "Counting from the valence-band top, the study from r²SCAN's energies, in the same gap, has (0/−1) not settled; (−1/−2) at 2.13 eV. That study's energy at a charge of −1 isn't plain r²SCAN's, whose self-interaction tends to spread a carrier. The trapped hole's energy is taken from its orbital, as calculated in the same structure without that carrier.", "At a charge of −2, its 4 nearest O (at first 2.02 Å away) move about 0.15 Å outwards. At a charge of −1, with one unpaired electron and 63% of the atoms' spin on one Pd, its 4 nearest O (at first 2.02 Å away) move by 0.1 to 0.5 Å outwards.", "At a charge of −1, HSE06 leaves a force of 0.7 eV/Å, net of any in the perfect cell, on an atom, so that state might gain up to some tenths of an eV by relaxing. With self-interaction taken out, the study in r²SCAN traps a hole 2.13 eV from the valence-band top, at a charge of −1. Methods can differ by half an eV or more on such a carrier, even on one structure.", "At a charge of 0 at least one starting structure didn't settle, or rearranged the whole cell, and is left out. At a charge of 0 or above, the vacancy's holes can bond the anions around it in many ways. So further starting structures brought those anions together, or moved one towards the empty site. The most promising new structures, if any, were also relaxed in r²SCAN, and count where it finds them clearly lower. A still lower one isn't ruled out.", "The remaining notes are on the crystal's structure and ground state.", "The crystal lies 9 meV per atom above another structure of this formula, one from OQMD in space group P4_2/m."]}, "run_times": {"this_property": ["Our DFT code, r²SCAN single point (12 atoms, 63 k-points): 6 s on 4 vCPUs (Intel Xeon Platinum 8488C).", "Our DFT code, HSE06 single point (12 atoms, 108 k-points): 41 s on 16 vCPUs (Intel Xeon).", "Our DFT code, r²SCAN single point with band energies (12 atoms, 108 k-points, bands at 4 k-points): 6 s on 4 vCPUs (AMD EPYC 9R45).", "Our DFT code, r²SCAN DFPT Γ-point phonons, permittivity and Born charges with their ground state (12 atoms, 147 k-points, further k-points of its own for the field's response): 6.8 min on 4 vCPUs (AMD EPYC 7R43).", "pydefect, finite-size charge corrections, 25 runs: 2 to 5 s each on 4 vCPUs, summing to 73 s.", "Its runs, timed or not, include those on the perfect crystal, and the semilocal search for the defect's structures."]}}